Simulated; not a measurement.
{"formula": "LaMnAl11O19", "space_group": "P6_3mc", "property": "orbital make-up of the electronic states", "method": {"name": "r²SCAN+U (U = 1.7 eV on Mn), with Löwdin's projections of the states", "program": "our DFT code", "known_error": "In our tests on eleven compounds of Cr to Ni, VASP's U, which acts on other orbitals than our DFT code's, gave the d states 1 to 9 points more of the valence edge, in one made the lowest empty state another band's, and moved the d states' centre up by up to 0.4 eV and the anion's p down by up to 0.6 in the five where those were compared, while another choice of orbitals often changes a share by 10 to 60% of itself."}, "notes": ["Our DFT code projects the states on free atoms' orbitals, made orthogonal by Löwdin's method, and our own script averages over energy, so counts and shares are approximate.", "A shell's centre is the mean energy of the middle 80% of its filled states, over all its element's atoms, and its marks are the means around their 10% and 90% points. Its count includes its share of the bonds, so a formally empty shell has one too.", "What a shell has below the lowest energy that is counted, as in the 2s bands of N, O and F, is left out, so its count can be short.", "Energies are from the valence-band top, and states are counted down to −12 eV. A shell may have gaps between its marks, so its centre is a mean and needn't be a level. Weight in a distant band can pull a mark far out, and the centre too.", "The U lowers the filled states of the shell that it acts on and raises the empty ones, so these figures depend on its size.", "The shares of the highest filled and the lowest empty state are means over any states that are degenerate with them. Those within 0.3 eV can differ, since a flatter band nearby can outweigh that state.", "The rest of the states lies in shells that aren't named, such as most elements' outer s, or in no orbital, as between the atoms. Most metals' empty p shells aren't projected on, so their neighbours' counts and shares take in part of that weight.", "The d shell of La is wide enough to take in part of the neighbours' states, so its weight in the filled states can be too high.", "The f shell of La is empty in the free atom, so its count is mixed in from other states, and its weight in the filled states depends much on the projection.", "r²SCAN puts the empty f levels of La too low, so their share of the lowest empty states can be too high.", "The remaining notes are on the crystal's structure and ground state.", "In our tests on oxides of divalent Mn or Ni, the gap in r²SCAN with a U was mostly too narrow, by up to 1.8 eV.", "r²SCAN+U can choose the wrong magnetic order, or give one to a crystal that really has none."], "values": {"filled_shells": {"La 5d": {"electrons_per_atom": 1.1, "centre_eV": -3.87, "lower_mark_eV": -6.4, "upper_mark_eV": -2.2}, "La 4f": {"electrons_per_atom": 0.2, "centre_eV": -2.93, "lower_mark_eV": -5.8, "upper_mark_eV": -1.8}, "Mn 3d": {"electrons_per_atom": 5.2, "centre_eV": -1.99, "lower_mark_eV": -5.3, "upper_mark_eV": -0.3}, "Al 3p": {"electrons_per_atom": 0.7, "centre_eV": -5.25, "lower_mark_eV": -7.1, "upper_mark_eV": -3.1}, "O 2p": {"electrons_per_atom": 5.2, "centre_eV": -4.1, "lower_mark_eV": -6.9, "upper_mark_eV": -2.2}}, "shares_within_0.3_eV_of_the_valence_band_top_percent": {"Mn 3d": 53, "O 2p": 42, "Al 3p": 1, "the rest": 4}, "shares_within_0.3_eV_of_the_conduction_band_bottom_percent": {"La 4f": 97, "La 5d": 1, "O 2p": 1, "the rest": 1}, "shares_of_the_highest_filled_state_percent": {"Mn 3d": 50, "O 2p": 46, "Al 3p": 1, "the rest": 3}, "shares_of_the_lowest_empty_state_percent": {"La 4f": 97, "Al 3p": 1, "O 2p": 1, "the rest": 1}}, "structure": {"cell": {"a": 5.602, "c": 22.21}, "sites": [["La", "2b", "1/3", "2/3", -0.0017], ["Mn", "2b", "1/3", "2/3", 0.2719], ["Al", "2a", 0, 0, 0.2499], ["Al", "2a", 0, 0, 0.4835], ["Al", "2b", "1/3", "2/3", 0.4352], ["Al", "2b", "1/3", "2/3", 0.5559], ["Al", "2b", "1/3", "2/3", 0.7219], ["Al", "6c", 0.1668, 0.8332, 0.8548], ["Al", "6c", 0.1683, 0.8317, 0.138], ["O", "2a", 0, 0, 0.1016], ["O", "2a", 0, 0, 0.4012], ["O", "2b", "1/3", "2/3", 0.1816], ["O", "2b", "1/3", "2/3", 0.8036], ["O", "6c", 0.145, 0.855, 0.3047], ["O", "6c", 0.1567, 0.8433, 0.6963], ["O", "6c", 0.1804, 0.8196, 0.4958], ["O", "6c", 0.4935, 0.5065, 0.8984], ["O", "6c", 0.4967, 0.5033, 0.0943]], "relaxed_in": "r²SCAN+U (U = 1.7 eV on Mn)", "starting_structure": "a guess, made by putting other elements into another crystal's structure, and relaxing or resizing it with learned potentials"}, "ground_state": {"method": "r²SCAN+U", "program": "our DFT code", "energy_above_hull_meV_per_atom": 0, "magnetic_order": "antiferromagnetic"}, "run_times": {"this_property": ["Our DFT code, r²SCAN+U single point with density of states (128 atoms, 45 k-points, 180-point k-mesh for the density of states, spin-polarised): 45 min on 16 vCPUs (AMD EPYC)."]}}